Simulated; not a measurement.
{"formula": "PdPb2", "space_group": "I4/mcm", "property": "sound speeds, the Debye temperature, and rough estimates of the thermal conductivity", "method": {"name": "Christoffel's equation for sound, starting from the crystal as relaxed in LDA", "program": "dft", "run_in": "LDA", "by_quantity": ["Debye temperature, longitudinal speed of sound, transverse speed of sound: LDA, from the elastic constants"], "in_general": "The elastic constants, from strained cells in the ground state's own method, give the speeds and the Debye temperature. Cahill's model gives the conductivity of a glass, and Slack's formula a rough one for the crystal, with no scattering calculated and the anharmonicity guessed from Poisson's ratio. In our test on 51 measured crystals, with r²SCAN's elastic constants, Slack's was typically off by a factor of 2.6, either way. The ground state's own program gives the stresses. Our own scripts fit the elastic constants to them, and apply the published formulas."}, "structure": {"cell": {"a": 6.801, "c": 5.759}, "sites": [["Pd", "4a", 0, 0, 0.25], ["Pb", "8h", 0.1628, 0.6628, 0]], "relaxed_in": "LDA", "starting_structure": "a measured one from the Crystallography Open Database"}, "values": {"longitudinal_sound_speed_of_a_polycrystal_in_km/s": 3.06, "shear_sound_speed_of_a_polycrystal_in_km/s": 1.35, "Debye_mean_of_the_sound_speeds_in_km/s": 1.52, "highest_sound_speed_in_any_direction_in_km/s": 3.21, "lowest_sound_speed_in_any_direction_in_km/s": 1.12, "acoustic_impedance_of_a_polycrystal_in_MRayl": 39.7, "Debye_temperature_from_the_elastic_constants_in_K": 161, "least_lattice_thermal_conductivity_at_300_K_by_Cahill's_model_in_W/(m_K)": 0.39, "lattice_thermal_conductivity_at_300_K_by_Slack's_formula_in_W/(m_K)": null}, "notes_on_the_results": {"notes": ["Sound, from the elastic constants by the DFT code's LDA: in a polycrystal 3.06 km/s lengthwise and 1.35 in shear, from a bulk modulus of 89.5 GPa, a shear modulus of 23.8 GPa and a density of 12.99 g/cm³. Its acoustic impedance is 39.7 MRayl.", "The three waves' speeds in km/s are 3.21, 1.45 and 1.12 along a; 3.17, 1.12 and 1.12 along c. Over all directions they range from 1.12 to 3.21.", "Debye temperature: 161 K, from a mean speed of 1.52 km/s, which is over the single crystal's directions and weights the slowest waves most.", "Cahill's model gives 0.39 W/(m K) at 300 K for the conductivity that its lattice would have as a glass, which is roughly the least that it could have.", "In LDA it is a metal, whose electrons carry and scatter heat, so Slack's estimate is left out."]}, "run_times": {"this_calculation": ["LDA relaxation in a fixed cell for the elastic constants, 4 runs (6 atoms, 12×12×12 k-mesh): from 13 s (3 steps) to 37 s (5 steps) on 16 vCPUs (AMD EPYC), summing to 99 s."]}}